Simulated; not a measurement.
{"formula": "PbCuP2O7", "space_group": "P2_1/c", "property": "relaxed structure and formation energy", "method": {"name": "r²SCAN+U (U = 3 eV on Cu)", "program": "dft", "known_error": "On oxides, oxysalts and halides of mono- and divalent Cu in our tests, each left out of the fit of its elements' energies, it missed measured formation enthalpies by 0.02 eV per atom on average. Its competing phases and elements may have used any of our builds. Put on one zero, their energies agreed within 0.13 meV per atom in nine of ten, but about one magnetic run in fifty ended in another state."}, "notes": ["A learned potential took the relaxation's first steps, and DFT finished it. No distortion of lower symmetry was looked for, except any that an order of spins or orbitals brings, so the crystal may be unstable against one.", "The values with spin–orbit coupling rest on a further run, with no atom moved and the spins started along c. All the others leave it out. In our tests on four compounds of Pb, formation energies lay 0.12 eV per atom below measured enthalpies on average without the coupling, and 0.03 below with it.", "The hull is built from a list of measured and predicted phases of these elements, in the same method. Most of those were relaxed by a learned potential and then loosely by DFT, which in a few left the potential's cell as it was.", "The energies of the metals with a U, and of O₂, F₂ and Cl₂, each have a shift that is fitted to measured formation enthalpies.", "A label such as P1 counts that element's sites, in the structure's order.", "The formation energy is relative to fcc Pb, Cu's fitted energy, black P (measured enthalpies usually start from red P or else from white P, which lies higher) and O₂'s fitted energy.", "Our list of phases has no other structure of this formula, so none was compared.", "In our tests on ten oxides and oxychlorides of divalent Cu, the gap in r²SCAN with a U missed measured ones by 0.4 eV on average, and was from 1.0 too narrow to 0.4 too wide.", "r²SCAN+U can choose the wrong magnetic order, or give one to a crystal that really has none.", "Where Cu is beyond divalent, the gap and the moments can be false: r²SCAN with a U gave both to LaCuO₃, whose films are paramagnetic metals (Wang et al., arXiv:2504.07369, 2025)."], "caution": "Some of these results are doubtful; see the notes after them.", "values": {"formation_energy_eV_per_atom": -2.095, "energy_above_hull_meV_per_atom": 0, "band_gap_eV": 2.36, "gap_is_direct": false, "least_direct_gap_eV": 2.38, "density_g_per_cm3": 5.28, "volume_Å3_per_atom": 12.72, "magnetic_order": "antiferromagnetic", "kind_of_order_is_decided_in_this_method": false, "net_moment_μB_per_formula_unit": 0.0, "formation_energy_with_spin_orbit_eV_per_atom": -2.061, "band_gap_with_spin_orbit_eV": 2.35, "dimensions_of_bonding": 3, "is_polar": false, "nearest_neighbours_Å": {"P–O": 1.51, "Cu–O": 1.94, "Pb–O": 2.48}, "neighbours": {"Pb": "8 O at 2.48 to 2.89 Å [1 more O at 3.29 Å]", "Cu": "5 O (4 at 1.94 to 2.03 and 1 at 2.29 Å) [distorted CuO₅ square pyramid]", "P1 and P2": "4 O at 1.51 to 1.62 Å", "O1": "1 P at 1.51 Å, 1 Cu at 2.29 Å (P–O–Cu 120°) and 1 Pb at 2.63 Å", "O2": "1 P at 1.51 Å and 2 Pb at 2.48 and 2.59 Å", "O3, O6 and O7": "1 P at 1.52 to 1.54 Å, 1 Cu at 1.94 to 1.97 Å (P–O–Cu 120 to 143°) and 1 Pb at 2.66 to 2.77 Å", "O4": "2 P at 1.59 and 1.62 Å (130° apart)", "O5": "1 P at 1.54 Å, 1 Cu at 2.03 Å (P–O–Cu 114°) and 2 Pb at 2.63 and 2.89 Å"}, "shortest_distances_of_other_pairs_Å": {"Pb–Cu": 3.68}, "lowest_mixture_of_other_formulas": [{"formula": "Cu2P2O7", "space_group": "C2/c", "share_of_atoms": 0.5, "formation_energy_eV_per_atom": -1.918, "structure_is_from": "the Materials Project"}, {"formula": "Pb2P2O7", "space_group": "P-1", "share_of_atoms": 0.5, "formation_energy_eV_per_atom": -2.235, "structure_is_from": "the Materials Project"}], "energy_above_that_mixture_meV_per_atom": -19}, "structure": {"cell": {"a": 5.414, "b": 8.211, "c": 13.664, "beta": 112.82}, "sites": [["Pb", "4e", 0.0104, 0.1689, 0.2221], ["Cu", "4e", 0.3196, 0.6428, 0.6128], ["P", "4e", 0.333, 0.1956, 0.0127], ["P", "4e", 0.4056, 0.0358, 0.6604], ["O", "4e", 0.1129, 0.1819, 0.9036], ["O", "4e", 0.1715, 0.0591, 0.6935], ["O", "4e", 0.2799, 0.0957, 0.0977], ["O", "4e", 0.328, 0.1159, 0.546], ["O", "4e", 0.3395, 0.621, 0.7634], ["O", "4e", 0.3826, 0.6635, 0.4814], ["O", "4e", 0.474, 0.6411, 0.1507]], "relaxed_in": "r²SCAN+U (U = 3 eV on Cu)", "before_relaxation": {"source": "a calculated one from the Materials Project", "space_group": "P2_1/c", "cell": {"a": 5.538, "b": 8.283, "c": 13.774, "beta": 112.83}, "sites": [["Pb", "4e", 0.0139, 0.1687, 0.2233], ["Cu", "4e", 0.3279, 0.6438, 0.6128], ["P", "4e", 0.3332, 0.1948, 0.0124], ["P", "4e", 0.4056, 0.0367, 0.6614], ["O", "4e", 0.1187, 0.1826, 0.903], ["O", "4e", 0.1746, 0.0579, 0.6946], ["O", "4e", 0.2804, 0.094, 0.0971], ["O", "4e", 0.3269, 0.1172, 0.547], ["O", "4e", 0.3415, 0.622, 0.7627], ["O", "4e", 0.3839, 0.6643, 0.4803], ["O", "4e", 0.4767, 0.6394, 0.1512]]}}, "notes_on_the_results": {"notes": ["The lowest orders that were compared lie within 1 meV per magnetic atom of each other, so in this method the crystal would order only below about 10 K, if at all, unless other pairs of spins couple more strongly.", "Through its 8 O, Pb shares edges with 2 Pb, 2 Cu and 1 P, and corners with 2 Cu and 6 P. Through its 5 O, Cu shares edges with 2 Pb, and corners with 2 Pb and 5 P. Through its 4 O, P1 shares corners with 3 Pb, 3 Cu and 1 P (P–O–P 130°). Through its 4 O, P2 shares an edge with 1 Pb, and corners with 3 Pb, 2 Cu and 1 P (P–O–P 130°).", "The relaxed crystal is itself among the listed phases, one from the Materials Project, and the Materials Project or the COD lists a sample in its space group.", "The magnetic order is undecided, since the lowest states are too close to rank with confidence.", "The gap depends on the order: in r²SCAN+U and on the same k-points, another state, with a net moment of 0.5 μB per formula unit, has a gap that is 0.06 eV narrower.", "Occupations of the d shells' natural orbitals, out of 1 for each spin, with U = 3 eV on Cu: Cu, majority 1.00 × 3, 0.99 × 2 and minority 1.00 × 3, 0.99, 0.28.", "The electrons with a U may settle in several states, and this is the lowest that a search found in this cell.", "The band gap is indirect, from a point near k = (0.16, 0.04, −0.56) to the zone-boundary point k = (0.5, 0, 0). The least direct gap lies at a point near k = (0.17, 0.08, 0.33). Here k is in the reciprocal axes of the conventional cell."]}, "run_times": {"relaxation_and_ground_state": ["The learned potential PET-MAD, first guess at the structure, which DFT may not use (44 atoms): 22 s on 4 vCPUs (AMD EPYC).", "r²SCAN+U single point, 24 runs: from 9 s (44 atoms, 24 k-points, light settings) to 1.9 min (44 atoms, 72 k-points, spin-polarised) on 16 vCPUs (AMD EPYC), summing to 12 min.", "r²SCAN+U search for the lowest filling of the orbitals (44 atoms, 6 k-points, spin-polarised, light settings): 7.1 min on 4 vCPUs (AMD EPYC).", "r²SCAN+U search for the lowest filling of the orbitals (44 atoms, 6 k-points, spin-polarised, light settings): 19 s on 16 vCPUs (AMD EPYC).", "r²SCAN+U relaxation (44 atoms, 24 k-points, spin-polarised, 7 steps): 44 s on 16 vCPUs (AMD EPYC).", "r²SCAN+U single point with band energies, 4 runs (44 atoms, spin-polarised): from 20 s (12 k-points, bands at 17 k-points) to 2.5 min (72 k-points, bands at 81 k-points) on 16 vCPUs (AMD EPYC), summing to 4.8 min.", "r²SCAN+U+SOC single point with band energies (44 atoms, 12 k-points, bands at 17 k-points): 74 s on 16 vCPUs (AMD EPYC).", "Together these used 5.7 vCPU-hours."]}}